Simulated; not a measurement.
{"formula": "MgPSe2S", "space_group": "C2/m", "property": "Bader charges", "method": {"name": "r²SCAN+rVV10, with Bader's analysis of the density", "program": "our DFT code", "known_error": "In our tests on over 100 crystals, our DFT code's and VASP's mean charges of an element differed by 0.01 e in the median, and by about 0.3 e at most, in perchlorates, where our DFT code's match a calculation with all the electrons."}, "notes": ["A Bader charge is not an oxidation state: in a salt it's usually smaller, and in an alloy it also counts how the atoms share the space.", "Our own script averages the atoms' charges, and gives any maximum of the density on a bond between two like atoms of a non-metal or metalloid to those atoms.", "The remaining notes are on the crystal's structure and ground state.", "The gap in r²SCAN+rVV10 is typically 20 to 30% too narrow, by our tests."], "values": {"mean_charges_e": {"Mg": 1.68, "P": 0.7, "Se": -0.69, "S": -1.0}, "mean_basin_volumes_Å3": {"Mg": 6.0, "P": 13.3, "Se": 32.9, "S": 29.6}}, "structure": {"cell": {"a": 6.226, "b": 10.993, "c": 6.979, "beta": 105.9}, "sites": [["Mg", "4g", 0, 0.1645, 0], ["P", "4i", 0.4583, 0, 0.8356], ["Se", "8j", 0.2405, 0.3353, 0.259], ["S", "4i", 0.2449, 0, 0.2342]], "relaxed_in": "r²SCAN+rVV10", "starting_structure": "a calculated one, made by putting other elements into a structure from the Materials Project or the Crystallography Open Database and relaxing it with the learned potential PET-OMat"}, "ground_state": {"method": "r²SCAN+rVV10", "program": "our DFT code", "energy_above_hull_meV_per_atom": 3, "magnetic_order": "none"}, "run_times": {"this_property": ["Our DFT code, r²SCAN+rVV10 single point with Bader charges (10 atoms, 180 k-points): 10 s on 16 vCPUs (AMD EPYC)."]}}